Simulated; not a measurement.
{"formula": "Ti5AgGa3", "space_group": "P6_3/mcm", "property": "relaxed structure and formation energy", "method": {"name": "r²SCAN", "program": "dft", "known_error": "On alloys and other crystals with few anions or none in our tests, it missed measured formation enthalpies by 0.05 eV per atom and volumes by 1.5% on average. Its competing phases and elements may have used any of our builds. Put on one zero, their energies agreed within 0.13 meV per atom in nine of ten, but about one magnetic run in fifty ended in another state."}, "notes": ["A learned potential took the relaxation's first steps, and DFT finished it. No distortion of lower symmetry was looked for, except any that an order of spins or orbitals brings, so the crystal may be unstable against one.", "The hull is built from a list of measured and predicted phases of these elements, in the same method. Most of those were relaxed by a learned potential and then loosely by DFT, which in a few left the potential's cell as it was.", "In our tests the cohesive energies of 22 transition metals missed by 0.4 eV per atom on average, and a compound carries its elements' errors in proportion.", "The states at the Fermi level are averaged over about 0.1 eV.", "A label such as Ti1 counts that element's sites, in the structure's order.", "The formation energy is relative to ω-Ti (lower in r²SCAN than its usual form), fcc Ag and α-Ga.", "Our list of phases has no other structure of this formula, so none was compared.", "r²SCAN can give a metal moments that are too large, or that the real one lacks, and can choose the wrong order."], "caution": "Some of these results are doubtful; see the notes after them.", "values": {"formation_energy_eV_per_atom": -0.38, "energy_above_hull_meV_per_atom": 71, "cohesive_energy_eV_per_atom": 4.25, "band_gap_eV": 0.0, "states_at_fermi_level_per_eV_per_atom": 0.64, "unenhanced_sommerfeld_coefficient_mJ_per_K2_per_mol_of_atoms": 1.5, "density_g_per_cm3": 6.36, "volume_Å3_per_atom": 16.14, "magnetic_order": "ferromagnetic", "kind_of_order_is_decided_in_this_method": true, "net_moment_μB_per_formula_unit": 1.4, "dimensions_of_bonding": 3, "is_polar": false, "nearest_neighbours_Å": {"Ti–Ga": 2.58, "Ag–Ag": 2.71, "Ti–Ti": 2.71}, "neighbours": {"Ti1": "8 Ti (2 at 2.71 and 6 at 2.98 Å) and 6 Ga at 2.90 Å", "Ti2": "5 Ga (1 at 2.58, 2 at 2.65 and 2 at 2.72 Å), 2 Ag at 2.89 Å and 4 Ti at 2.98 Å", "Ag": "2 Ag at 2.71 Å, 6 Ti at 2.89 Å and 6 Ga at 3.05 Å", "Ga": "9 Ti at 2.58 to 2.90 Å and 2 Ag at 3.05 Å"}, "shortest_distances_of_other_pairs_Å": {"Ga–Ga": 3.62}, "lowest_mixture_of_other_formulas": [{"formula": "Ti5Ga3", "space_group": "I4/mcm", "share_of_atoms": 0.889, "formation_energy_eV_per_atom": -0.507, "structure_is_from": "the Materials Project"}, {"formula": "Ag", "share_of_atoms": 0.111}], "energy_above_that_mixture_meV_per_atom": 71}, "structure": {"cell": {"a": 7.868, "c": 5.419}, "sites": [["Ti", "4d", "1/3", "2/3", 0], ["Ti", "6g", 0.3243, 0, 0.25], ["Ag", "2b", 0, 0, 0], ["Ga", "6g", 0.6526, 0, 0.25]], "relaxed_in": "r²SCAN", "before_relaxation": {"source": "a calculated one from the Alexandria database", "space_group": "P6_3/mcm", "cell": {"a": 7.899, "c": 5.44}, "sites": [["Ti", "4d", "1/3", "2/3", 0], ["Ti", "6g", 0.3267, 0, 0.25], ["Ag", "2b", 0, 0, 0], ["Ga", "6g", 0.6546, 0, 0.25]]}}, "notes_on_the_results": {"notes": ["In its magnetic order, a distortion shifts atoms by up to 0.02 Å, which is averaged out in the structure that is given."]}, "run_times": {"relaxation_and_ground_state": ["The learned potential PET-MAD, first guess at the structure, which DFT may not use (18 atoms): 11 s on 4 vCPUs (AMD EPYC).", "r²SCAN single point, 2 runs (18 atoms): 19 s (200 k-points, light settings) and 30 s (45 k-points, spin-polarised) on 4 vCPUs (Intel Xeon).", "r²SCAN single point, 19 runs (spin-polarised): from 16 s (18 atoms, 288 k-points, light settings) to 5.2 min (36 atoms, 144 k-points, light settings) on 16 vCPUs, summing to 30 min.", "r²SCAN relaxation, 4 runs (spin-polarised): from 49 s (18 atoms, 175 k-points, 5 steps) to 2.5 min (18 atoms, 432 k-points, 4 steps) on 16 vCPUs, summing to 6.1 min.", "r²SCAN single point with band energies (18 atoms, 432 k-points, bands at 95 k-points, spin-polarised): 2.2 min on 16 vCPUs (Intel Xeon).", "Together these used 10 vCPU-hours."]}}